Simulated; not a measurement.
{"formula": "Rh2MnPb", "space_group": "Fm-3m", "property": "Bader charges", "method": {"name": "r²SCAN, with Bader's analysis of the density", "program": "our DFT code", "known_error": "In our tests on over 100 crystals, our DFT code's and VASP's mean charges of an element differed by 0.01 e in the median, and by about 0.3 e at most, in perchlorates, where our DFT code's match a calculation with all the electrons."}, "notes": ["A Bader charge is not an oxidation state: in a salt it's usually smaller, and in an alloy it also counts how the atoms share the space.", "Our own script averages the atoms' charges, and gives any maximum of the density on a bond between two like atoms of a non-metal or metalloid to those atoms.", "Electrons between the atoms, as in an electride, count as an atom's unless the density has a maximum there.", "The values leave out spin–orbit coupling.", "The remaining notes are on the crystal's structure and ground state.", "r²SCAN can give a metal moments that are too large, or that the real one lacks, and can choose the wrong order."], "values": {"mean_charges_e": {"Rh": -0.62, "Mn": 0.85, "Pb": 0.39}, "mean_basin_volumes_Å3": {"Rh": 17.7, "Mn": 11.3, "Pb": 17.6}}, "structure": {"cell": {"a": 6.357}, "sites": [["Rh", "8c", 0.25, 0.25, 0.25], ["Mn", "4a", 0, 0, 0], ["Pb", "4b", 0.5, 0.5, 0.5]], "relaxed_in": "r²SCAN", "starting_structure": "a measured one from the Crystallography Open Database"}, "ground_state": {"method": "r²SCAN", "program": "our DFT code", "energy_above_hull_meV_per_atom": 4, "magnetic_order": "ferromagnetic"}, "run_times": {"this_property": ["Our DFT code, r²SCAN single point with Bader charges (4 atoms, 15×15×15 k-mesh, spin-polarised): 28 s on 4 vCPUs (AMD EPYC)."]}}